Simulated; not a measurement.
{"formula": "Rb2LiGaF6", "space_group": "R-3m", "property": "dielectric response", "method": {"name": "r²SCAN perturbation theory, at 0 K", "program": "dft", "known_error": "In our tests against measurements, in r²SCAN, electronic permittivities of main-group and closed-shell compounds were typically 4% too high (65 crystals), and static ones under 20 were 4% off (85, mostly measured at room temperature)."}, "notes": ["The indices and the reflectance, at normal incidence, hold well below the gap and above the vibrations, and the polarisability is by Clausius and Mossotti's relation. A single permittivity is a mean over directions, and the single index and the reflectance follow from the mean electronic permittivity. The principal indices are listed lowest first, and the birefringence is their spread.", "Tensors have x along a and y in the plane of a and b, and a Born tensor is that of the atom at its site's listed position, with a row for each direction of the field. An element's sites are numbered in the structure's order.", "The listed frequencies are harmonic, at Γ and transverse, with each degenerate set given once. Stability away from Γ wasn't calculated.", "The remaining notes are on the crystal's structure and ground state.", "The gap of a halide in r²SCAN is typically 25 to 35% too narrow, by our tests."], "structure": {"cell": {"a": 5.839, "c": 28.397}, "sites": [["Rb", "6c", 0, 0, 0.1275], ["Rb", "6c", 0, 0, 0.2833], ["Li", "6c", 0, 0, 0.4039], ["Ga", "3a", 0, 0, 0], ["Ga", "3b", 0, 0, 0.5], ["F", "18h", 0.1481, 0.8519, 0.4593], ["F", "18h", 0.1559, 0.8441, 0.0381]], "relaxed_in": "r²SCAN", "starting_structure": "a measured one from the Crystallography Open Database"}, "values": {"static_permittivity": 7.1, "electronic_permittivity": 2.14, "ionic_permittivity": 4.96, "refractive_index": 1.46, "principal_refractive_indices": [1.463, 1.464, 1.464], "birefringence": 0.001, "reflectance_below_the_gap": 0.035, "electronic_polarisability_Å3_per_formula_unit": 9.2, "static_permittivity_tensor": [[6.91, 0, 0], [0, 6.91, 0], [0, 0, 7.49]], "electronic_permittivity_tensor": [[2.14, 0, 0], [0, 2.14, 0], [0, 0, 2.14]], "born_charges_e": [{"site": "Rb1", "mean": 1.24, "tensor": [[1.25, 0, 0], [0, 1.25, 0], [0, 0, 1.21]]}, {"site": "Rb2", "mean": 1.26, "tensor": [[1.27, 0, 0], [0, 1.27, 0], [0, 0, 1.23]]}, {"site": "Li", "mean": 1.14, "tensor": [[1.11, 0, 0], [0, 1.11, 0], [0, 0, 1.2]]}, {"site": "Ga1", "mean": 2.92}, {"site": "Ga2", "mean": 2.86, "tensor": [[2.85, 0, 0], [0, 2.85, 0], [0, 0, 2.86]]}, {"site": "F1", "mean": -1.08, "tensor": [[-1.13, 0.11, 0.2], [0.11, -1.01, -0.12], [0.16, -0.09, -1.11]]}, {"site": "F2", "mean": -1.09, "tensor": [[-1.19, 0.15, -0.2], [0.15, -1.01, 0.12], [-0.21, 0.12, -1.07]]}], "infrared_active_frequencies_cm-1": [59, 92, 106, 117, 123, 146, 189, 202, 243, 253, 280, 300, 317, 386, 451, 476, 483, 543], "permittivity_that_each_adds": [0.12, 0.05, 0.68, 0.01, 1.71, 0.0, 0.04, 0.06, 0.94, 0.14, 0.56, 0.0, 0.27, 0.03, 0.17, 0.08, 0.11, 0.01], "other_optical_frequencies_cm-1": [78, 86, 94, 97, 106, 119, 121, 140, 180, 208, 247, 265, 279, 298, 300, 354, 380, 394, 521, 541], "highest_polar_longitudinal_frequency_cm-1": 554}, "ground_state": {"method": "r²SCAN", "program": "dft", "energy_above_hull_meV_per_atom": 0, "magnetic_order": "none"}, "notes_on_the_results": {"notes": ["Of the 4.96 that the ions add to the mean permittivity, 1.71 comes from the vibration at 123 cm⁻¹ (kinetic energy 50% Rb, 32% F and 17% Ga), 0.94 from that at 243 cm⁻¹ (45% F, 33% Li and 22% Ga) and 0.68 from that at 106 cm⁻¹ (53% Rb, 28% F and 17% Ga). The lowest vibration that adds 0.1 or more is at 59 cm⁻¹ (40% Rb, 33% F and 25% Ga), and adds 0.12. The polar vibrations' mean frequency, weighted by what each adds and taken over inverse squares, is 142 cm⁻¹.", "The lowest optical vibration's kinetic energy is 40% Rb, 33% F and 25% Ga, and the highest one's 67% F and 31% Ga.", "The structure's symmetry forbids piezoelectricity."]}, "run_times": {"this_property": ["r²SCAN DFPT Γ-point phonons, permittivity and Born charges with their ground state (20 atoms, 32 k-points, further k-points of its own for the field's response): 30 s on 16 vCPUs (AMD EPYC)."]}}